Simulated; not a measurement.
{"formula": "Sc4CuGa", "space_group": "Cm", "property": "orbital make-up of the electronic states", "method": {"name": "r²SCAN, with Löwdin's projections of the states", "program": "our DFT code", "known_error": "In our tests on 61 crystals, our DFT code and VASP agreed within 0.05 eV on a centre and 1 point on a share nine times in ten, but another choice of orbitals often changes a share by 10 to 60% of itself, and typically moves a centre by 0.1 eV, or by 0.3 for an early metal's d and 0.7 for a metal's p."}, "notes": ["Our DFT code projects the states on free atoms' orbitals, made orthogonal by Löwdin's method, and our own script averages over energy, so counts and shares are approximate.", "A shell's centre is the mean energy of the middle 80% of its filled states, over all its element's atoms, and its marks are the means around their 10% and 90% points. Its count includes its share of the bonds, so a formally empty shell has one too.", "Energies are from the Fermi level, and states are counted down to −12 eV, or −17 for Sc 3d, Ga 4s and Ga 4p. A shell may have gaps between its marks, so its centre is a mean and needn't be a level. Weight in a distant band can pull a mark far out, and the centre too.", "Densities of states are of both spins, and are converged to about 5%, except beside narrow peaks and in dips. Those at the Fermi level are averaged over about 0.1 eV, so beside a steep edge they take in its tail.", "The rest of the states lies in shells that aren't named, such as most elements' outer s, or in no orbital, as between the atoms. Most metals' empty p shells aren't projected on, so their neighbours' counts and shares take in part of that weight.", "The d shell of Sc is wide enough to take in part of the neighbours' states, so its weight in the filled states and at the Fermi level can be too high.", "The remaining notes are on the crystal's structure and ground state.", "r²SCAN can give a metal moments that are too large, or that the real one lacks, and can choose the wrong order."], "caution": "The crystal's structure or ground state is in some doubt; see the notes after the results.", "structure": {"cell": {"a": 11.15, "b": 3.41, "c": 7.864, "beta": 123.72}, "sites": [["Sc", "2a", 0, 0, 0], ["Sc", "2a", 0.179, 0, 0.7215], ["Sc", "2a", 0.4156, 0, 0.2768], ["Sc", "2a", 0.7336, 0, 0.4077], ["Cu", "2a", 0.706, 0, 0.0164], ["Ga", "2a", 0.4541, 0, 0.6788]], "relaxed_in": "r²SCAN", "starting_structure": "a calculated one from the Alexandria database"}, "values": {"filled_shells": {"Sc 3d": {"electrons_per_atom": 1.8, "centre_eV": -1.25, "lower_mark_eV": -3.7, "upper_mark_eV": -0.3}, "Cu 3d": {"electrons_per_atom": 9.6, "centre_eV": -3.51, "lower_mark_eV": -3.8, "upper_mark_eV": -3.0}, "Ga 4s": {"electrons_per_atom": 1.3, "centre_eV": -6.44, "lower_mark_eV": -7.8, "upper_mark_eV": -2.9}, "Ga 4p": {"electrons_per_atom": 2.8, "centre_eV": -2.08, "lower_mark_eV": -4.5, "upper_mark_eV": -0.5}}, "states_at_the_fermi_level_per_eV_per_atom": 0.51, "mean_states_per_eV_per_atom_in_ranges_from_the_fermi_level": {"−1.5 to 0 eV": 0.86, "−0.3 to 0 eV": 0.58, "0 to 0.3 eV": 0.71, "0 to 1.5 eV": 1.14}, "shares_at_the_fermi_level_percent": {"Sc 3d": 74, "Ga 4p": 8, "Cu 3d": 2, "the rest": 15}, "states_at_the_fermi_level_per_eV_per_atom_of_its_element": {"Sc 3d": 0.57, "Cu 3d": 0.075, "Ga 4s": 0.015, "Ga 4p": 0.25}}, "ground_state": {"method": "r²SCAN", "program": "our DFT code", "energy_above_hull_meV_per_atom": 65, "magnetic_order": "ferromagnetic", "kind_of_order_is_decided_in_this_method": false}, "notes_on_the_results": {"notes": ["Within 1.5 eV of the Fermi level the density of states, per eV and atom and averaged over about 0.1 eV, is highest (1.35) at +1.05 eV. Within 1.5 eV of the Fermi level it is lowest (0.50) at −0.05 eV.", "The remaining notes are on the crystal's structure and ground state.", "The magnetic order is undecided, since the lowest states are too close to rank with confidence."]}, "run_times": {"this_property": ["Our DFT code, r²SCAN single point with density of states (6 atoms, 11×11×11 k-mesh, 21×21×21 k-mesh for the density of states, spin-polarised): 4.8 min on 16 vCPUs (AMD EPYC)."]}}